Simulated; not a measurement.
{"material": "amorphous SiO₂/largely crystalline HfO₂ with an oxide layer of 75% Nb and 25% Ga", "family": "dipole layers between amorphous silica and largely crystalline hafnia", "design": {"dopant": "Ga", "codopant": "Nb", "share": 75}, "added_cations_1e14_per_cm2": {"Ga": 1.81, "Nb": 5.44}, "method": "Learned potentials made this structure. NEP89 quenched the two films, and PET-MAD relaxed them, and then, with every mass set to 25 u, melted the middle of the stack at 5000 K, held it at 3200 K for 4.5 ps, cooled it to 1400 K in 9 ps and then to 100 K, and relaxed it. r²SCAN at 500 eV (PAW, Γ point, dipole correction) then relaxed it for up to 12 steps, towards 0.12 eV/Å. Atoms tagged 0 stayed where the potentials put them, and those tagged 2 moved as one body. The undoped stacks' and crystalline oxides' values were calculated beforehand in the DFT code, with the same PAW files. A threshold shift is the vacuum step of a blank, which is the same stack with a layer of HfO₂, less this stack's.", "check_against_measurements": "This method missed its check: for six elements, differences between mean shifts were 0.32 V off, where 0.25 was allowed and predicting no change gives 0.44. That supports a large change's direction, and not its size. The other quantities are unchecked. No measured shift was compared for Ga. No measured shift was compared for Nb.", "limits": "There is no silicon channel, gate metal or fixed charge, and the layer was put at the interface by hand. The potentials have no explicit long-range electrostatics. PET-MAD's energies favour large dipoles more than r²SCAN's do, so it probably exaggerates differences between layers. The slab's free faces can set its gap. The melt's height is fixed by an assumed volume for each oxide, which the added thickness mostly repeats.", "note": "This is one small glass. Its step scatters from glass to glass by 0.6 to 1.2 V, depending on the layer, so only the mean of many is a prediction. A state's shares are as the DFT code divides it among the atoms, and another division would give other shares.", "zero_of_the_shifts": "The blank only adds HfO₂ to HfO₂, which should shift nothing, yet its vacuum step lies 0.26 ± 0.05 V from that of the stack with no layer, for an unknown cause. So the zero of these shifts is unsure by about that much, and those from the blank were mostly more negative than the measured ones. This layer's mean shift is negative from the blank and positive from the stack with no layer, so the calculation doesn't show which way it moves a threshold.", "threshold_shift_of_all_cells_V": {"mean": -0.053, "standard_error": 0.064, "cells": 125, "mean_from_the_stack_with_no_layer": 0.201}, "r2SCAN": {"vacuum_step_hafnia_less_silica_eV": -1.506, "slab_gap_eV": 3.55, "highest_filled_state_shares": {"O": 0.95, "Si": 0.0, "Hf": 0.05, "Nb": 0.0, "Ga": 0.0}, "lowest_empty_state_shares": {"O": 0.32, "Si": 0.0, "Hf": 0.02, "Nb": 0.65, "Ga": 0.0}, "threshold_shift_V": 0.084, "largest_force_left_eV_per_angstrom": 0.054, "dopants": {"Ga": {"effective_coordination_number": 3.96, "oxygen_bond_angstrom": 1.846, "share_of_its_oxygens_on_Si": 0.25, "share_of_its_oxygens_on_Hf": 0.25}, "Nb": {"effective_coordination_number": 3.92, "oxygen_bond_angstrom": 1.853, "share_of_its_oxygens_on_Si": 0.27, "share_of_its_oxygens_on_Hf": 0.32}}, "Si_O_Si_bridges": 42, "oxygens_on_one_Si": 12, "O_O_bonds": 0}, "structure_from_the_learned_potentials": {"cell_angstrom": [10.5, 10.5, 30.0], "elements": "O O Si O O O O O O Si Si O Si Si Si O O O Si O O O Si O O O Si Si O O Si O O O Si O Si O O Si O O O O O Si O Si O Si Si O O Si Si Si O O O O O Si O O O O Si Si O O O O Hf Hf O Hf O O Hf O Hf O O Hf Hf O Hf O Hf O O O O O O Hf O O O O O Hf O Hf O O Hf Hf O O Hf O O O O O O O O O Hf O O O O Hf O O Hf Hf Hf O O Hf O Hf Hf O O O O O Hf O Nb O O O O O O O O Ga Nb Ga O Nb O O O O Nb Nb Nb O O O O O", "tags": "10000100011111010100010000011110100100011101110110011100100100010010101011121212111122212122221111112211112121212221212212112212111122222222112211111111111111111111111111", "positions_angstrom": [[5.364, 4.411, 10.44], [2.27, 1.735, 8.644], [4.449, 5.534, 6.446], [8.019, 7.15, 5.454], [8.524, 3.012, 6.678], [10.175, 5.409, 10.631], [5.318, 6.712, 5.706], [0.569, 9.319, 8.894], [6.514, 10.289, 7.944], [2.541, 0.687, 9.86], [2.781, 7.35, 12.223], [5.844, 8.555, 9.982], [9.931, 6.885, 19.388], [0.14, 1.283, 11.56], [6.81, 8.898, 8.762], [5.648, 9.6, 15.998], [5.598, 1.404, 6.081], [8.328, 9.062, 9.395], [6.651, 0.181, 6.346], [6.735, 7.722, 7.652], [9.37, 0.597, 8.098], [6.705, 1.357, 11.655], [8.494, 4.187, 7.791], [1.124, 5.967, 8.569], [9.398, 8.479, 7.145], [2.342, 7.92, 7.423], [1.857, 1.486, 7.056], [9.396, 3.988, 10.443], [3.403, 1.087, 11.185], [7.958, 0.886, 14.291], [5.725, 3.802, 14.531], [7.057, 4.287, 8.491], [3.233, 3.138, 12.834], [2.818, 5.676, 6.352], [5.484, 4.293, 8.836], [8.46, 6.476, 14.666], [4.62, 2.615, 6.579], [8.17, 0.663, 5.909], [8.886, 5.684, 7.375], [5.829, 7.951, 11.488], [2.033, 8.387, 13.168], [2.992, 5.852, 12.894], [1.88, 10.378, 6.824], [4.272, 7.891, 11.897], [10.036, 2.733, 11.216], [1.196, 5.777, 10.181], [4.791, 5.529, 8.042], [2.332, 4.436, 12.449], [6.52, 6.486, 11.567], [1.972, 9.331, 8.058], [1.638, 6.504, 7.103], [7.924, 4.255, 11.1], [0.127, 5.915, 20.528], [6.478, 4.857, 11.562], [9.27, 1.555, 6.774], [6.573, 7.714, 6.032], [1.858, 7.094, 10.877], [0.367, 1.914, 6.497], [4.869, 4.063, 5.847], [3.281, 0.544, 13.906], [4.868, 2.918, 8.18], [9.285, 6.987, 6.492], [3.149, 9.836, 9.05], [5.977, 4.349, 13.019], [9.59, 3.572, 8.819], [6.321, 9.27, 5.559], [2.867, 1.552, 12.678], [9.541, 9.507, 8.401], [1.029, 0.573, 10.447], [3.066, 2.214, 6.259], [2.039, 4.513, 10.843], [0.346, 6.641, 6.101], [6.54, 7.06, 19.284], [6.636, 1.781, 19.017], [3.122, 8.42, 20.843], [3.115, 0.719, 23.009], [1.407, 2.852, 18.76], [8.365, 9.811, 22.53], [3.282, 7.002, 19.39], [6.613, 7.406, 24.543], [8.244, 9.691, 20.363], [7.13, 4.092, 15.335], [6.351, 1.554, 16.995], [4.89, 9.62, 20.47], [10.114, 5.967, 23.02], [3.111, 4.593, 24.494], [8.368, 3.302, 24.116], [4.923, 5.675, 18.851], [4.866, 8.554, 24.114], [6.519, 5.639, 20.854], [1.366, 7.083, 22.728], [4.863, 1.837, 22.723], [4.865, 7.085, 22.725], [3.112, 9.843, 24.477], [1.778, 8.247, 18.764], [8.187, 4.264, 20.31], [0.224, 10.398, 14.544], [3.035, 0.413, 20.807], [4.861, 8.222, 18.956], [10.353, 6.947, 17.816], [10.113, 7.405, 24.543], [3.115, 5.966, 23.02], [1.344, 0.363, 18.871], [3.078, 1.618, 19.032], [3.136, 3.065, 20.637], [10.15, 0.377, 20.814], [6.614, 5.969, 23.017], [1.387, 9.557, 20.41], [10.118, 2.152, 24.537], [1.229, 1.503, 12.748], [8.365, 8.557, 24.115], [1.974, 9.156, 16.044], [8.37, 4.561, 22.537], [1.369, 1.837, 22.718], [1.36, 9.808, 22.53], [6.626, 0.448, 20.866], [6.617, 9.849, 24.486], [3.198, 5.669, 20.948], [4.87, 9.81, 22.531], [10.119, 4.595, 24.494], [1.456, 4.247, 20.289], [3.115, 2.149, 24.543], [6.45, 3.101, 20.609], [8.353, 0.745, 19.028], [4.86, 4.559, 22.538], [4.864, 3.302, 24.118], [4.69, 4.582, 15.518], [6.615, 4.596, 24.488], [4.79, 4.266, 20.431], [3.738, 4.698, 17.249], [10.237, 1.663, 18.995], [3.52, 1.242, 16.916], [8.363, 7.086, 22.726], [10.117, 0.718, 23.01], [6.615, 2.155, 24.539], [1.365, 8.552, 24.115], [6.615, 0.72, 23.012], [3.117, 7.403, 24.546], [10.114, 9.847, 24.485], [8.366, 1.836, 22.724], [9.891, 1.459, 16.952], [4.895, 0.592, 19.072], [1.367, 3.301, 24.116], [1.365, 4.557, 22.535], [8.082, 5.538, 16.041], [6.691, 8.999, 12.408], [4.481, 3.227, 18.497], [0.981, 6.595, 15.362], [9.943, 8.372, 20.107], [9.412, 0.283, 11.905], [3.241, 6.792, 17.063], [8.626, 9.288, 16.121], [0.959, 4.331, 13.379], [7.029, 8.723, 16.823], [1.577, 7.629, 16.922], [1.951, 9.782, 14.291], [2.112, 4.057, 16.164], [0.769, 4.783, 15.215], [10.004, 3.276, 20.365], [8.457, 6.134, 19.335], [6.628, 8.376, 20.847], [9.724, 4.472, 16.198], [7.606, 0.196, 12.513], [9.311, 0.381, 15.56], [5.022, 0.908, 15.934], [5.364, 2.216, 14.53], [7.527, 8.786, 18.607], [6.956, 6.815, 17.05], [7.912, 3.379, 18.591], [2.218, 5.284, 18.709]]}, "structure_after_r2SCAN": {"cell_angstrom": [10.5, 10.5, 30.0], "elements": "O O Si O O O O O O Si Si O Si Si Si O O O Si O O O Si O O O Si Si O O Si O O O Si O Si O O Si O O O O O Si O Si O Si Si O O Si Si Si O O O O O Si O O O O Si Si O O O O Hf Hf O Hf O O Hf O Hf O O Hf Hf O Hf O Hf O O O O O O Hf O O O O O Hf O Hf O O Hf Hf O O Hf O O O O O O O O O Hf O O O O Hf O O Hf Hf Hf O O Hf O Hf Hf O O O O O Hf O Nb O O O O O O O O Ga Nb Ga O Nb O O O O Nb Nb Nb O O O O O", "tags": "10000100011111010100010000011110100100011101110110011100100100010010101011121212111122212122221111112211112121212221212212112212111122222222112211111111111111111111111111", "positions_angstrom": [[5.398, 4.423, 10.438], [2.27, 1.735, 8.644], [4.449, 5.534, 6.446], [8.019, 7.15, 5.454], [8.524, 3.012, 6.678], [10.281, 5.38, 10.659], [5.318, 6.712, 5.706], [0.569, 9.319, 8.894], [6.514, 10.289, 7.944], [2.598, 0.69, 9.843], [2.877, 7.336, 12.191], [5.838, 8.569, 9.971], [10.142, 6.814, 19.213], [0.246, 1.296, 11.56], [6.81, 8.898, 8.762], [5.892, 9.516, 15.774], [5.598, 1.404, 6.081], [8.328, 9.065, 9.396], [6.651, 0.181, 6.346], [6.735, 7.722, 7.652], [9.37, 0.597, 8.098], [6.835, 1.357, 11.619], [8.494, 4.187, 7.791], [1.124, 5.967, 8.569], [9.398, 8.479, 7.145], [2.342, 7.92, 7.423], [1.857, 1.486, 7.056], [9.467, 3.986, 10.435], [3.514, 1.099, 11.119], [8.058, 0.848, 14.254], [5.914, 3.773, 14.448], [7.057, 4.287, 8.491], [3.414, 3.141, 12.751], [2.818, 5.676, 6.352], [5.484, 4.293, 8.836], [8.741, 6.304, 14.57], [4.62, 2.615, 6.579], [8.17, 0.663, 5.909], [8.886, 5.684, 7.375], [5.897, 7.965, 11.473], [2.091, 8.362, 13.114], [3.122, 5.832, 12.826], [1.88, 10.378, 6.824], [4.361, 7.916, 11.93], [10.11, 2.724, 11.194], [1.281, 5.762, 10.168], [4.791, 5.529, 8.042], [2.488, 4.415, 12.361], [6.596, 6.505, 11.5], [1.972, 9.331, 8.058], [1.638, 6.504, 7.103], [7.998, 4.275, 11.056], [0.342, 5.841, 20.344], [6.56, 4.88, 11.504], [9.27, 1.555, 6.774], [6.573, 7.714, 6.032], [1.969, 7.074, 10.838], [0.367, 1.914, 6.497], [4.869, 4.063, 5.847], [3.435, 0.524, 13.809], [4.868, 2.918, 8.18], [9.285, 6.987, 6.492], [3.149, 9.836, 9.05], [6.129, 4.364, 12.964], [9.59, 3.572, 8.819], [6.321, 9.27, 5.559], [3.009, 1.565, 12.615], [9.541, 9.507, 8.401], [1.115, 0.538, 10.468], [3.066, 2.214, 6.259], [2.172, 4.497, 10.759], [0.346, 6.641, 6.101], [6.741, 6.994, 19.098], [6.857, 1.715, 18.855], [3.336, 8.351, 20.673], [3.336, 0.63, 22.819], [1.629, 2.777, 18.595], [8.586, 9.722, 22.34], [3.486, 6.945, 19.221], [6.834, 7.317, 24.354], [8.457, 9.616, 20.177], [7.319, 4.01, 15.263], [6.584, 1.455, 16.839], [5.106, 9.551, 20.287], [10.335, 5.878, 22.83], [3.332, 4.504, 24.304], [8.589, 3.213, 23.927], [5.125, 5.615, 18.676], [5.087, 8.465, 23.924], [6.728, 5.567, 20.664], [1.587, 6.994, 22.538], [5.084, 1.749, 22.534], [5.086, 6.996, 22.536], [3.334, 9.754, 24.287], [1.934, 8.134, 18.632], [8.398, 4.204, 20.128], [0.389, 10.43, 14.414], [3.25, 0.337, 20.62], [5.064, 8.16, 18.781], [10.532, 6.858, 17.632], [10.334, 7.316, 24.353], [3.336, 5.877, 22.83], [1.567, 0.284, 18.684], [3.296, 1.544, 18.851], [3.36, 2.992, 20.456], [10.376, 0.298, 20.635], [6.835, 5.88, 22.828], [1.599, 9.484, 20.226], [10.34, 2.064, 24.347], [1.371, 1.572, 12.704], [8.586, 8.468, 23.925], [2.104, 9.117, 15.939], [8.591, 4.472, 22.348], [1.59, 1.748, 22.528], [1.581, 9.72, 22.34], [6.842, 0.373, 20.683], [6.838, 9.76, 24.296], [3.415, 5.591, 20.76], [5.091, 9.721, 22.341], [10.34, 4.506, 24.305], [1.673, 4.167, 20.112], [3.336, 2.06, 24.354], [6.674, 3.029, 20.448], [8.575, 0.694, 18.871], [5.081, 4.47, 22.348], [5.085, 3.213, 23.929], [4.884, 4.586, 15.391], [6.836, 4.507, 24.298], [5.011, 4.193, 20.249], [3.922, 4.644, 17.102], [10.466, 1.592, 18.834], [3.764, 1.149, 16.753], [8.584, 6.997, 22.536], [10.338, 0.629, 22.821], [6.836, 2.067, 24.35], [1.586, 8.464, 23.925], [6.836, 0.631, 22.822], [3.338, 7.314, 24.356], [10.335, 9.758, 24.296], [8.587, 1.748, 22.534], [10.082, 1.425, 16.814], [5.117, 0.537, 18.914], [1.588, 3.213, 23.926], [1.586, 4.469, 22.345], [8.32, 5.417, 15.965], [6.79, 8.996, 12.372], [4.693, 3.171, 18.32], [1.207, 6.48, 15.239], [10.134, 8.295, 19.933], [9.532, 0.283, 11.908], [3.445, 6.752, 16.908], [8.89, 9.203, 16.005], [1.103, 4.279, 13.258], [7.254, 8.643, 16.628], [1.763, 7.552, 16.767], [2.1, 9.778, 14.205], [2.336, 3.926, 15.997], [0.96, 4.67, 15.104], [10.21, 3.208, 20.18], [8.665, 6.079, 19.168], [6.848, 8.3, 20.665], [9.954, 4.337, 16.136], [7.721, 0.181, 12.471], [9.476, 0.34, 15.449], [5.26, 0.827, 15.77], [5.533, 2.196, 14.42], [7.709, 8.749, 18.426], [7.178, 6.75, 16.896], [8.092, 3.35, 18.407], [2.409, 5.221, 18.532]]}, "run_times": ["melt and quench of 2 cells with the learned potential PET-MAD, 64 runs (170 atoms): 2,083 to 6,668 s each on 4 vCPUs (AMD EPYC, Intel Xeon).", "r²SCAN relaxation, 128 runs (170 atoms): 102 to 1,479 s each on 16 vCPUs (AMD EPYC, Intel Xeon).", "HSE06 single point, 4 runs (170 atoms): 487 to 857 s each on 16 vCPUs (AMD EPYC, Intel Xeon)."]}